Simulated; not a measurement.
{"formula": "Tl2BeSnTe4", "space_group": "I-42m", "property": "orbital make-up of the electronic states", "method": {"name": "r²SCAN+rVV10, with Löwdin's projections of the states", "program": "our DFT code", "known_error": "In our tests on 61 crystals, our DFT code and VASP agreed within 0.05 eV on a centre and 1 point on a share nine times in ten, but another choice of orbitals often changes a share by 10 to 60% of itself, and typically moves a centre by 0.1 eV, or by 0.3 for an early metal's d and 0.7 for a metal's p."}, "notes": ["Our DFT code projects the states on free atoms' orbitals, made orthogonal by Löwdin's method, and our own script averages over energy, so counts and shares are approximate.", "A shell's centre is the mean energy of the middle 80% of its filled states, over all its element's atoms, and its marks are the means around their 10% and 90% points. Its count includes its share of the bonds, so a formally empty shell has one too.", "Energies are from the valence-band top, and states are counted down to −17 eV. A shell may have gaps between its marks, so its centre is a mean and needn't be a level. Weight in a distant band can pull a mark far out, and the centre too.", "The shares of the highest filled and the lowest empty state are means over any states that are degenerate with them. Those within 0.3 eV can differ, since a flatter band nearby can outweigh that state.", "The rest of the states lies in shells that aren't named, such as most elements' outer s, or in no orbital, as between the atoms.", "These states are calculated without spin–orbit coupling, which would split Sn 5p, Te 5p and Tl 6p.", "The remaining notes are on the crystal's structure and ground state.", "Without spin–orbit coupling, a narrow gap in r²SCAN+rVV10 of a compound of Sb, Te, Hg or Tl can be too wide as well as too narrow.", "With spin–orbit coupling a gap in r²SCAN+rVV10 is usually too narrow, so it needn't be nearer the real one than the gap without."], "structure": {"cell": {"a": 8.495, "c": 6.807}, "sites": [["Tl", "4c", 0, 0.5, 0], ["Be", "2a", 0, 0, 0], ["Sn", "2b", 0, 0, 0.5], ["Te", "8i", 0.1677, 0.1677, 0.222]], "relaxed_in": "r²SCAN+rVV10", "starting_structure": "a calculated one, made by putting other elements into a structure from the Materials Project or the Crystallography Open Database and relaxing it with the learned potential PET-OMat"}, "values": {"filled_shells": {"Tl 6s": {"electrons_per_atom": 1.9, "centre_eV": -4.88, "lower_mark_eV": -6.6, "upper_mark_eV": -1.3}, "Tl 6p": {"electrons_per_atom": 1.1, "centre_eV": null, "lower_mark_eV": null, "upper_mark_eV": -1.1}, "Sn 5s": {"electrons_per_atom": 1.4, "centre_eV": -7.78, "lower_mark_eV": -12.0, "upper_mark_eV": -4.8}, "Sn 5p": {"electrons_per_atom": 2.2, "centre_eV": null, "lower_mark_eV": null, "upper_mark_eV": -1.6}, "Te 5s": {"electrons_per_atom": 1.7, "centre_eV": -10.69, "lower_mark_eV": -11.9, "upper_mark_eV": -6.3}, "Te 5p": {"electrons_per_atom": 4.3, "centre_eV": -2.12, "lower_mark_eV": -5.0, "upper_mark_eV": -0.7}}, "shares_within_0.3_eV_of_the_valence_band_top_percent": {"Te 5p": 73, "Tl 6s": 24, "Tl 6p": 1, "the rest": 2}, "shares_within_0.3_eV_of_the_conduction_band_bottom_percent": {"Te 5p": 37, "Tl 6p": 27, "Sn 5s": 20, "Te 5s": 5, "Sn 5p": 2, "the rest": 8}, "shares_of_the_highest_filled_state_percent": {"Te 5p": 71, "Tl 6s": 28, "the rest": 2}, "shares_of_the_lowest_empty_state_percent": {"Te 5p": 39, "Sn 5s": 26, "Tl 6p": 18, "Te 5s": 4, "Sn 5p": 3, "the rest": 11}}, "ground_state": {"method": "r²SCAN+rVV10", "program": "our DFT code", "energy_above_hull_meV_per_atom": 28, "magnetic_order": "none"}, "notes_on_the_results": {"notes": ["Part of Tl 6p lies far down, among the s bands, which pull its lower mark down to −11.1 eV, and can pull its centre too, which comes out at −4.02 eV, so neither is given as a value.", "Part of Sn 5p lies far down, among the s bands, which pull its lower mark down to −10.9 eV, and can pull its centre too, which comes out at −4.30 eV, so neither is given as a value."]}, "run_times": {"this_property": ["Our DFT code, r²SCAN+rVV10 single point with density of states (8 atoms, 6×6×6 k-mesh, 11×11×11 k-mesh for the density of states): 40 s on 16 vCPUs (Intel Xeon)."]}}